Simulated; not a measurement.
{"series": "The ions of B(SMe)X2, in the gas", "what_changes": "the ligand X", "about": "These values are gathered from the members' own records, and the series may have further members that aren't given here. A pair of members is compared in the methods that have both. The methods disagree on it if two put it in opposite orders, each by more than any stated margin, and it's otherwise too close to tell if one is within that margin. Signs are counted likewise. A percentage is null where the mean size is within the margin. Agreement between methods doesn't show that they're right.", "quantities": [{"quantity": "the vertical ionisation energy, in eV", "methods_and_checks": ["Single points in PySCF, in a triple-zeta basis with diffuse functions (quadruple zeta for CCSD(T)), on ωB97X-D3(BJ) structures, with a shared spin–orbit shift and, unless the value is vertical, zero-point energy. A member may never have been made. The check that follows covers only the members that are marked as within it. On 58 measured vertical ionisation energies of main-group molecules (all closed-shell, and mostly halides, hydrides and organics), ωB97M-V is off by a mean of 0.14 eV (1.3%), which passes the limit of 3% that was set beforehand, as do its trends."], "members": [{"member": "BH2(SMe) (X = H)", "ωB97M-V": 10.13, "PBE0-D3(BJ)": 10.07, "r²SCAN-D4": 10.06, "B2GP-PLYP-D3(BJ)": 10.1, "CCSD(T)": 10.22}, {"member": "BMe2(SMe) (X = Me)", "ωB97M-V": 9.39, "PBE0-D3(BJ)": 9.29, "r²SCAN-D4": 9.25, "B2GP-PLYP-D3(BJ)": 9.38, "CCSD(T)": 9.5}, {"member": "BCl2(SMe) (X = Cl)", "ωB97M-V": 9.89, "PBE0-D3(BJ)": 9.77, "r²SCAN-D4": 9.69, "B2GP-PLYP-D3(BJ)": 9.87, "CCSD(T)": 9.99}], "agreement": {"margin": 0.05, "all methods": {"on_each_member's_sign": {"agree": 3, "disagree": 0}, "on_each_pair's_order": {"agree": 3, "disagree": 0}}, "PBE0-D3(BJ) against ωB97M-V": {"on_each_member's_sign": {"agree": 3, "disagree": 0}, "on_each_pair's_order": {"agree": 3, "disagree": 0}, "mean_difference": -0.0933, "mean_absolute_difference_as_percent_of_the_mean_size": 1.0, "mean_absolute_difference_in_changes_between_members_as_percent_of_their_mean_size": 8.1}, "r²SCAN-D4 against ωB97M-V": {"on_each_member's_sign": {"agree": 3, "disagree": 0}, "on_each_pair's_order": {"agree": 3, "disagree": 0}, "mean_difference": -0.137, "mean_absolute_difference_as_percent_of_the_mean_size": 1.4, "mean_absolute_difference_in_changes_between_members_as_percent_of_their_mean_size": 17.6}, "B2GP-PLYP-D3(BJ) against ωB97M-V": {"on_each_member's_sign": {"agree": 3, "disagree": 0}, "on_each_pair's_order": {"agree": 3, "disagree": 0}, "mean_difference": -0.02, "mean_absolute_difference_as_percent_of_the_mean_size": 0.2, "mean_absolute_difference_in_changes_between_members_as_percent_of_their_mean_size": 2.7}, "CCSD(T) against ωB97M-V": {"on_each_member's_sign": {"agree": 3, "disagree": 0}, "on_each_pair's_order": {"agree": 3, "disagree": 0}, "mean_difference": 0.1, "mean_absolute_difference_as_percent_of_the_mean_size": 1.0, "mean_absolute_difference_in_changes_between_members_as_percent_of_their_mean_size": 2.7}}}, {"quantity": "the adiabatic ionisation energy, in eV", "methods_and_checks": ["Single points in PySCF, in a triple-zeta basis with diffuse functions (quadruple zeta for CCSD(T)), on ωB97X-D3(BJ) structures, with a shared spin–orbit shift and, unless the value is vertical, zero-point energy. A member may never have been made. Each ion has the lowest form that any start reached. Other isomers weren't searched for, and may lie lower. The check that follows covers only the members that are marked as within it. On 34 measured adiabatic ionisation energies of main-group molecules (mostly small hydrides, halides and alkyls, and none of Ga, In, Sn or Zn), ωB97M-V is off by a mean of 0.16 eV (1.6%), which passes the limit of 3% that was set beforehand, as do its trends."], "members": [{"member": "BH2(SMe) (X = H)", "ωB97M-V": 9.68, "PBE0-D3(BJ)": 9.59, "r²SCAN-D4": 9.55, "B2GP-PLYP-D3(BJ)": 9.62, "CCSD(T)": 9.75}, {"member": "BMe2(SMe) (X = Me)", "ωB97M-V": 8.95, "PBE0-D3(BJ)": 8.82, "r²SCAN-D4": 8.76, "B2GP-PLYP-D3(BJ)": 8.92, "CCSD(T)": 9.06}, {"member": "BCl2(SMe) (X = Cl)", "ωB97M-V": 9.56, "PBE0-D3(BJ)": 9.43, "r²SCAN-D4": 9.37, "B2GP-PLYP-D3(BJ)": 9.52, "CCSD(T)": 9.64}], "agreement": {"margin": 0.05, "all methods": {"on_each_member's_sign": {"agree": 3, "disagree": 0}, "on_each_pair's_order": {"agree": 3, "disagree": 0}}, "PBE0-D3(BJ) against ωB97M-V": {"on_each_member's_sign": {"agree": 3, "disagree": 0}, "on_each_pair's_order": {"agree": 3, "disagree": 0}, "mean_difference": -0.117, "mean_absolute_difference_as_percent_of_the_mean_size": 1.2, "mean_absolute_difference_in_changes_between_members_as_percent_of_their_mean_size": 5.5}, "r²SCAN-D4 against ωB97M-V": {"on_each_member's_sign": {"agree": 3, "disagree": 0}, "on_each_pair's_order": {"agree": 3, "disagree": 0}, "mean_difference": -0.17, "mean_absolute_difference_as_percent_of_the_mean_size": 1.8, "mean_absolute_difference_in_changes_between_members_as_percent_of_their_mean_size": 8.2}, "B2GP-PLYP-D3(BJ) against ωB97M-V": {"on_each_member's_sign": {"agree": 3, "disagree": 0}, "on_each_pair's_order": {"agree": 3, "disagree": 0}, "mean_difference": -0.0433, "mean_absolute_difference_as_percent_of_the_mean_size": 0.5, "mean_absolute_difference_in_changes_between_members_as_percent_of_their_mean_size": 4.1}, "CCSD(T) against ωB97M-V": {"on_each_member's_sign": {"agree": 3, "disagree": 0}, "on_each_pair's_order": {"agree": 3, "disagree": 0}, "mean_difference": 0.0867, "mean_absolute_difference_as_percent_of_the_mean_size": 0.9, "mean_absolute_difference_in_changes_between_members_as_percent_of_their_mean_size": 5.5}}}, {"quantity": "the peak of the total cross section for ionisation by electrons, in Å²", "methods_and_checks": ["The binary-encounter-Bethe (BEB) model, on PySCF's Hartree–Fock orbitals with its threshold moved to DFT's ionisation energy, or on G₀W₀'s levels from ωB97X-D3(BJ). Both have core potentials beyond Ne. On 13 measured peak cross sections of main-group molecules (etchants, CO2 and halides of Si, Ga, Ge and Sn), BEB on Hartree–Fock's levels is off by a mean of 1.54 Å² (20.6%), and it misses the limits that were set beforehand (20% in values, 50% in their differences, and 85% of those with the right sign). On those 13, BEB on G₀W₀'s levels is off by 22.7%, and misses the limits too. On 7 more (alcohols, oxides of nitrogen and C2H2), which are too few to judge, the two are off by 12.5% and 20.6%, or 16.1% and 19.5% with a rough value for SiMe4."], "members": [{"member": "BH2(SMe) (X = H)", "BEB on Hartree–Fock's levels": 8.95, "BEB on G₀W₀'s levels": 9.68}, {"member": "BMe2(SMe) (X = Me)", "BEB on Hartree–Fock's levels": 14.2, "BEB on G₀W₀'s levels": 15.7}, {"member": "BCl2(SMe) (X = Cl)", "BEB on Hartree–Fock's levels": 13.8, "BEB on G₀W₀'s levels": 15.3}], "agreement": {"BEB on G₀W₀'s levels against BEB on Hartree–Fock's levels": {"on_each_member's_sign": {"agree": 3, "disagree": 0}, "on_each_pair's_order": {"agree": 3, "disagree": 0}, "mean_difference": 1.24, "mean_absolute_difference_as_percent_of_the_mean_size": 10.1, "mean_absolute_difference_in_changes_between_members_as_percent_of_their_mean_size": 14.7}}}, {"quantity": "the mean static electronic polarisability, in Å³", "methods_and_checks": ["ωB97M-V without its VV10 term, in PySCF, with all electrons in x2c-TZVPPall and diffuse functions. The polarisability is the electronic part alone, from the dipole in small static fields. The check that follows covers only the members that are marked as within it. On 16 measured polarisabilities (of hydrides, halides, three metallocenes and OsO4), ωB97M-V is off by a mean of 0.31 Å³ (3.6%), which passes the limit of 6% that was set beforehand, as do its trends."], "members": [{"member": "BH2(SMe) (X = H)", "ωB97M-V": 7.57}, {"member": "BMe2(SMe) (X = Me)", "ωB97M-V": 11.2}, {"member": "BCl2(SMe) (X = Cl)", "ωB97M-V": 11.3}]}]}